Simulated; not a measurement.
{"material": "amorphous Mo₄₇N₃₃W₂₀", "nominal_atomic_percent": {"Mo": 47.0, "N": 33.0, "W": 20.0}, "how_its_cells_were_made": "The learned potential PET-MAD-S 1.6 cooled 6 melts of about 100 atoms (starting temperature 3600 to 4000 K) at 79 to 250 K/ps, with its pressure corrected to DFT's, to 45% of their starting temperature, and then to 300 K in a few ps. VASP, in r²SCAN at one k-point, without spin, then relaxed each glass's atoms and volume at 0 K. Springs keep nitrogen atoms from pairing while a cell is hot, so a real melt might lose that nitrogen as gas. So fast a quench leaves more disorder than a real glass has, and the composition may really crystallise or unmix.", "cell": "Number 4 of 6. One cell's values scatter about the glass's.", "atoms_in_the_cell": {"Mo": 48, "N": 34, "W": 20}, "structure": {"method": "A learned potential's quench, relaxed in r²SCAN by VASP.", "cubic_cell_side_angstrom": 10.91, "positions_angstrom": {"Mo": [[9.91, 9.22, 5.69], [6.22, 1.3, 4.33], [2.62, 4.53, 0.25], [1.54, 4.88, 8.4], [2.35, 2.08, 6.88], [6.9, 6.33, 9.53], [9.12, 9.6, 1.61], [8.68, 0.25, 3.85], [4.83, 4.81, 7.95], [6.63, 10.82, 9.26], [3.61, 5.7, 3.9], [1.26, 9.63, 0.33], [0.79, 6.66, 4.42], [1.66, 6.83, 1.99], [2.57, 8.81, 8.69], [0.97, 6.73, 10.15], [4.09, 0.17, 7.36], [0.03, 2.65, 8.88], [0.42, 9.58, 3.41], [5.12, 9.17, 5.38], [10.03, 3.9, 3.38], [6.26, 6.57, 6.36], [9.75, 7.18, 2.7], [3.76, 2.66, 9.33], [10.86, 1.07, 2.16], [3.87, 0.14, 10.39], [9.1, 7.44, 10.78], [10.46, 4.33, 6.27], [1.69, 3.78, 2.92], [3.94, 6.64, 9.81], [4.07, 2.42, 1.43], [4.97, 5.34, 1.1], [1.66, 1.82, 0.3], [5.35, 8.52, 8.45], [6.29, 0.8, 0.92], [7.56, 5.14, 4.44], [5.95, 2.25, 7.53], [5.77, 7.13, 3.09], [8.55, 2.54, 0.98], [8.46, 2.36, 5.73], [9.21, 6.64, 6.02], [10.72, 4.71, 1.06], [3.8, 8.49, 1.04], [7.38, 10.68, 6.53], [9.79, 0.17, 7.56], [10.61, 9.01, 8.81], [3.49, 7.21, 6.4], [2.21, 4.54, 5.67]], "N": [[4.41, 4.61, 10.02], [9.86, 5.52, 4.51], [4.5, 1.8, 6.02], [7.77, 6.67, 3.16], [1.8, 3.22, 9.81], [7.89, 6.53, 7.65], [2.47, 8.0, 10.54], [7.11, 9.8, 1.51], [3.05, 3.83, 7.54], [2.14, 1.84, 2.47], [1.86, 8.18, 5.42], [4.5, 5.52, 5.98], [10.09, 9.36, 10.77], [9.66, 1.96, 3.81], [8.06, 0.83, 10.63], [4.43, 10.46, 1.31], [9.23, 9.11, 3.62], [0.51, 1.44, 7.28], [5.54, 5.03, 3.43], [3.93, 9.09, 7.13], [4.69, 2.43, 3.51], [7.4, 1.47, 2.47], [10.75, 4.8, 9.62], [6.71, 8.61, 6.59], [3.98, 10.39, 4.06], [6.78, 10.26, 4.47], [10.75, 6.73, 0.99], [0.76, 3.36, 4.82], [9.32, 3.1, 7.46], [7.03, 3.17, 4.44], [2.96, 5.23, 2.09], [1.56, 0.05, 4.39], [4.99, 1.04, 8.92], [7.35, 8.53, 9.85]], "W": [[3.12, 1.41, 4.51], [6.34, 8.1, 0.6], [1.38, 9.99, 6.25], [3.11, 8.34, 3.76], [7.54, 8.29, 4.61], [5.56, 9.73, 2.84], [8.82, 4.41, 10.18], [1.55, 0.3, 8.87], [7.73, 4.43, 7.56], [7.69, 5.51, 1.4], [2.69, 10.77, 2.34], [0.15, 1.36, 5.2], [10.1, 0.49, 10.58], [9.79, 6.2, 8.49], [6.22, 3.62, 10.29], [0.96, 7.25, 7.12], [6.41, 3.33, 2.4], [8.24, 2.01, 8.9], [8.15, 8.58, 8.07], [5.2, 3.72, 5.17]]}}, "density": {"method": "The volume that VASP's r²SCAN gave after the learned potential's quench.", "known_error": "Against 31 measured amorphous metals it was 3% high on average, and its root-mean-square error in a change was 9%.", "g_per_cm3": 11.2}, "resistivity": {"method": "Calculated by the Kubo–Greenwood formula, in r²SCAN without spin, by our plane-wave PAW DFT code, at 500 eV on a shifted 3×3×3 mesh. The formula's delta function is broadened to a half-width of 0.1 eV at 1/e of its height. The conductivity is averaged over the axes. The structure is VASP's relaxed one, with no thermal motion, so the temperature enters only by the Fermi function. Spin–orbit coupling, localisation beyond the cell, and a real sample's impurities, voids and surfaces are left out.", "known_error": "It narrowly missed our bar on 93 measured amorphous metals with under 40% of Mn, Fe and Co. It was about 10% low on average, and the root-mean-square error of the logarithm was 26% (32% among films), against 53% for one constant. By a split made afterwards, the 71 that are based on transition metals give 21% against 28%, with 83% of clearly different pairs in the right order, where our bar is 85%. All ten that measure over 300 µΩ cm came out at 0.4 to 0.7 of that. Only one of the 93 held nitrogen, and none was a boride or phosphide of an early transition metal.", "cautions": ["Some of these results are doubtful; see the notes after them."], "at_300_k_microohm_cm": 169.0, "at_other_broadenings_microohm_cm": {"0.05 eV": 188.0, "0.2 eV": 156.0, "0.4 eV": 153.0}, "notes_on_the_results": {"cautions": ["In this cell, the program found no broadening at which the conductivity is level at 300 K.", "Among the checked alloys that were calculated at 100 to 200 µΩ cm, one constant did as well as this method (22%), so a small difference from another such alloy may not be real."]}}, "density_of_states": {"method": "Our sums over the same levels, in r²SCAN without spin, by our plane-wave PAW DFT code, each broadened by exp(−x²/s²) with s = 0.15 eV, and counting both spins.", "known_error": "It wasn't checked against measurements. A measured Sommerfeld coefficient is larger than the bare one, by the electrons' coupling to vibrations and spins.", "at_the_fermi_level_per_ev_and_atom": 0.53}, "run_times": ["r²SCAN ground state and Kubo–Greenwood sums in our DFT code (102 atoms): 192 s on 16 vCPUs (AMD EPYC)."]}